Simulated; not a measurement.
{"formula": "YAu2", "space_group": "Cmcm", "property": "optical response and colour of a metal", "method": {"name": "r²SCAN", "program": "dft", "known_error": "In our tests on 21 metals, its reflectance near 633 nm missed the measured one by 4 percentage points in the median, but by 19 to 28 in copper, TiN and AuAl₂, and in an earlier test by 38 in VN."}, "notes": ["The spectrum is that of independent particles, without local fields or spin–orbit coupling. The free electrons' damping isn't calculated, but taken as 0.1 eV. The transitions between bands are smeared by 0.1 eV, and their lifetimes, which would smooth peaks and dips, are left out.", "A reflectance is a flat surface's at normal incidence, and the colour is that of its mirror reflection in daylight. They and ε are means over polarisations. The film is free-standing and has that mean ε, and the sunlight is AM1.5G. The sphere is far smaller than the wavelength, and a value for a range is a mean over photon energy.", "r²SCAN puts the filled d bands of Au too high, so any transitions from them begin too low, in a true metal by some tenths of an eV.", "The lowest plasmon is taken as the first energy at which ε₁ rises through zero with an ε₂ under 2, or under 5 if that zero is sharp. The strongest peak of energy loss can lie far higher. Over 8 eV ε₁ often grazes zero, so the plasmon can be many eV wide, and another zero could have counted. Its energy hasn't been tested against measurement."], "caution": "The crystal's structure or ground state is in some doubt; see the notes after the results.", "values": {"unscreened_plasma_energy_of_free_electrons_eV": 4.66, "least_unscreened_plasma_energy_over_polarisations_eV": 3.69, "polarisation_of_plasmon_and_onset": "along a", "lowest_plasmon_eV": 11.69, "interband_onset_eV": null, "reflectance_percent": {"450 nm": 43, "550 nm": 62, "633 nm": 70, "650 nm": 71}, "permittivity_at_633_nm": {"ε1": -12, "ε2": 11}, "interband_ε2": {"0.5 eV": 65, "0.75 eV": 54, "1 eV": 43, "1.25 eV": 36, "1.5 eV": 26, "2 eV": 10, "3 eV": 5.3, "5 eV": 7.7}, "plasmonic_quality_−ε1/ε2_at_633_nm": 1.1, "colour_CIELAB": {"L*": 83, "a*": 0, "b*": 19, "C*": 19}, "sunlight_absorbed_by_an_opaque_piece_percent": 34, "daylight_through_a_10_nm_film_percent": 42, "width_of_hyperbolic_range_eV": 0.0, "absorption_of_a_small_sphere_in_water_um2_per_um3": {"400 to 700 nm": 31, "700 to 1350 nm": 3.9}, "mean_interband_ε2_from_800_to_2500_nm": 43}, "structure": {"cell": {"a": 4.557, "b": 9.529, "c": 5.874}, "sites": [["Y", "4c", 0, 0.3091, 0.25], ["Au", "4a", 0, 0, 0], ["Au", "4c", 0, 0.6206, 0.25]], "relaxed_in": "r²SCAN", "starting_structure": "a calculated one from the Alexandria database"}, "ground_state": {"method": "r²SCAN", "program": "dft", "energy_above_hull_meV_per_atom": 77, "magnetic_order": "none"}, "notes_on_the_results": {"notes": ["The free electrons' plasma energy is 4.66 eV (5.5 along a, 3.7 along b and 4.6 along c). The plasmon is given for light polarised along a, where the crystal conducts best. That polarisation's ε₁ first rises through zero at 2.80 eV, but with an ε₂ of 6.6 that is too damped to count as a plasmon. The lowest zero that is sharp, or has little loss, is the plasmon at 11.69 eV.", "Up to 8 eV, the mean ε₂ of the transitions between bands has a local peak of 8.1 at 4.8 eV. For light polarised along a, the ε₂ of the transitions between bands is already over 1 at 0.3 eV, the lowest energy that is looked at, so no onset is given. A clear window, in which it stays under 1 just above the plasmon, is looked for only where the plasmon lies under 5 eV.", "At 633 nm, by axis, ε is −9.1 + 10i along a, −9.0 + 9.4i along b and −17 + 13i along c. Depending on the polarisation, it reflects 66% along a, 66% along b and 77% along c, a contrast of 11 points.", "Between 0.5 and 5 eV, a small sphere of it in water absorbs with its most prominent peak at 2.80 eV, where its cross-section for each volume is 46 μm² per μm³ and ε is −3.7 + 5.5i for the polarisation that absorbs most. The sphere's plasmon needs ε₁ near −3.5 and a small ε₂.", "From 5.73 eV to 6.85 eV, ε₁ is negative for one polarisation and positive for another, and that is the widest of several such stretches. But to count as hyperbolic it has to be larger in size than ε₂ in both, and no such range is 0.05 eV wide. Within that stretch it comes nearest at 6.60 eV, where ε is −1.8 + 4.7i along a, 1.7 + 5.8i along b and −1.7 + 4.8i along c.", "The remaining notes are on the crystal's structure and ground state.", "The crystal lies 77 meV per atom above another structure of this formula, one from the Materials Project in space group I4/mmm."]}, "run_times": {"this_property": ["r²SCAN single point with independent-particle optics (6 atoms, 480 k-points, 240-point k-mesh for the optics, 97 bands, k·p interpolation between the k-points): 92 s on 4 vCPUs (Intel Xeon)."]}}